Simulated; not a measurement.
{"formula": "IrSe2F", "space_group": "C2/m", "property": "Mössbauer parameters", "of": {"nucleus": "193Ir"}, "method": {"name": "r²SCAN", "program": "dft", "known_error": "These runs use's own PAW data, which differ from the ground state's."}, "notes": ["Spin–orbit coupling is left out, which can move the gradients at and beside Ir. In our tests it moved some heavy elements' by next to nothing, and Bi's in Bi₂Se₃ by over half."], "caution": "The crystal's structure or ground state is in some doubt; see the notes after the results.", "structure": {"cell": {"a": 6.449, "b": 10.098, "c": 4.635, "beta": 95.23}, "sites": [["Ir", "4g", 0, 0.1685, 0], ["Se", "8j", 0.1952, 0.328, 0.291], ["F", "4i", 0.1374, 0, 0.2235]], "relaxed_in": "r²SCAN", "starting_structure": "a calculated one from the Alexandria database"}, "values": {"sites": {"Ir": {"isomer_shift_mm_per_s": -0.94, "quadrupole_splitting_mm_per_s": -3.91, "Vzz_1e21_V_per_m2": -23.9, "asymmetry": 0.62, "Vzz_axis": "at 87° to its shortest bond (to F)"}}}, "ground_state": {"method": "r²SCAN", "program": "dft", "energy_above_hull_meV_per_atom": 34, "magnetic_order": "none"}, "notes_on_the_results": {"notes": ["The parameters are for atoms at rest. Velocities are for the γ ray of 73 keV. The splitting has the sign of eQVzz, for the ground level's tabulated quadrupole moment Q of +751 mb (Stone, IAEA, INDC(NDS)-0833, 2021).", "By Löwdin's projections in the DFT code, Ir's d orbitals hold 7.72 electrons, and dxy + dx²−y² − (dxz + dyz)/2 − dz² is −0.20, with z along the axis of Vzz. These counts move charge from anions to cations, so they compare only between sites with like neighbours, and to about 0.03 electron. A positive imbalance makes Vzz more positive, but uneven p orbitals, which aren't counted, often outweigh it.", "The isomer shift is against Ir metal, from the density at the nucleus by a straight line that is fitted to the measured shifts of 7 sites. So few sites make the known error itself unsure, and five of them are complex ions, which we calculated in salts of our own choice.", "The remaining notes are on the crystal's structure and ground state.", "In r²SCAN, a gap as narrow as this crystal's is often half the real one, or less."]}, "run_times": {"this_property": ["r²SCAN single point with electric field gradients (8 atoms, 256 k-points): 10 s on 4 vCPUs (Intel Xeon).", "r²SCAN single point (8 atoms, 256 k-points): 15 s on 4 vCPUs (AMD EPYC).", "Together these used 1.7 vCPU-minutes."]}}